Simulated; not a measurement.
{"formula": "NiMn2Se4", "space_group": "Fd-3m", "property": "optical response and colour of a metal", "method": {"name": "r²SCAN", "program": "dft", "known_error": "In our tests on 21 metals, its reflectance near 633 nm missed the measured one by 4 percentage points in the median, but by 19 to 28 in copper, TiN and AuAl₂, and in an earlier test by 38 in VN."}, "notes": ["The spectrum is that of independent particles, without local fields or spin–orbit coupling. The free electrons' damping isn't calculated, but taken as 0.1 eV. The transitions between bands are smeared by 0.1 eV, and their lifetimes, which would smooth peaks and dips, are left out.", "A reflectance is a flat surface's at normal incidence, and the colour is that of its mirror reflection in daylight. They and ε are means over polarisations. The film is free-standing and has that mean ε, and the sunlight is AM1.5G. The sphere is far smaller than the wavelength, and a value for a range is a mean over photon energy. The dip is the lowest clear local minimum from 390 to 750 nm, and its place is only rough.", "These are the figures of the magnetic order that is given, and can change much with that order. The plasma energy and colour can be far off if the moments are false.", "The lowest plasmon is taken as the first energy at which ε₁ rises through zero with an ε₂ under 2, or under 5 if that zero is sharp. The strongest peak of energy loss can lie far higher. Over 8 eV ε₁ often grazes zero, so the plasmon can be many eV wide, and another zero could have counted. Its energy hasn't been tested against measurement.", "The remaining notes are on the crystal's structure and ground state.", "Without a U, r²SCAN can turn an insulating sulfide or selenide with moments into a metal, as r²SCAN did GaV₄S₈ in our tests, though most such metals had no gap in HSE06 either.", "r²SCAN can give a metal moments that are too large, or that the real one lacks, and can choose the wrong order."], "caution": "The crystal's structure or ground state is in some doubt; see the notes after the results.", "values": {"unscreened_plasma_energy_of_free_electrons_eV": 2.63, "lowest_plasmon_eV": 18.98, "interband_onset_eV": null, "reflectance_percent": {"450 nm": 39, "550 nm": 38, "633 nm": 34, "650 nm": 34}, "permittivity_at_633_nm": {"ε1": 4.4, "ε2": 8.7}, "dip_in_reflectance": {"wavelength_nm": 740, "reflectance_percent": 33}, "interband_ε2": {"0.5 eV": 47, "0.75 eV": 30, "1 eV": 17, "1.25 eV": 10, "1.5 eV": 8.5, "2 eV": 8.7, "3 eV": 8.9, "5 eV": 3.9}, "colour_CIELAB": {"L*": 67, "a*": -2, "b*": -1, "C*": 3}, "sunlight_absorbed_by_an_opaque_piece_percent": 55, "daylight_through_a_10_nm_film_percent": 41, "absorption_of_a_small_sphere_in_water_um2_per_um3": {"400 to 700 nm": 18, "700 to 1350 nm": 12}, "mean_interband_ε2_from_800_to_2500_nm": 20}, "structure": {"origin_choice": 2, "cell": {"a": 10.392}, "sites": [["Ni", "8a", 0.125, 0.125, 0.125], ["Mn", "16d", 0.5, 0.5, 0.5], ["Se", "32e", 0.2543, 0.2543, 0.2543]], "relaxed_in": "r²SCAN", "starting_structure": "a calculated one from the Alexandria database"}, "ground_state": {"method": "r²SCAN", "program": "dft", "energy_above_hull_meV_per_atom": 15, "magnetic_order": "ferrimagnetic"}, "notes_on_the_results": {"notes": ["The mean ε₁ first rises through zero at 1.51 eV, but with an ε₂ of 8.7 that is too damped to count as a plasmon. The lowest zero that is sharp, or has little loss, is the plasmon at 18.98 eV.", "Up to 8 eV, the mean ε₂ of the transitions between bands has a local peak of 11 at 2.6 eV. It is already over 1 at 0.3 eV, the lowest energy that is looked at, so no onset is given. A clear window, in which it stays under 1 just above the plasmon, is looked for only where the plasmon lies under 5 eV.", "Between 0.5 and 5 eV, a small sphere of it in water absorbs with its most prominent peak at 4.73 eV, where its cross-section for each volume is 71 μm² per μm³ and ε is −0.14 + 4.6i. The sphere's plasmon needs ε₁ near −3.5 and a small ε₂.", "The remaining notes are on the crystal's structure and ground state.", "Learned potentials relaxed some other structures of this formula and put them higher, and DFT didn't calculate them, so one may still be lower."]}, "run_times": {"this_property": ["r²SCAN single point with independent-particle optics (14 atoms, 7×7×7 k-mesh, 230 bands, k·p interpolation between the k-points, spin-polarised): 3.0 min on 4 vCPUs (AMD EPYC)."]}}